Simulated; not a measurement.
{"formula": "NiRh2Ir", "space_group": "I4/mmm", "property": "orbital make-up of the electronic states", "method": {"name": "r²SCAN, with Löwdin's projections of the states", "program": "our DFT code", "known_error": "In our tests on 61 crystals, our DFT code and VASP agreed within 0.05 eV on a centre and 1 point on a share nine times in ten, but another choice of orbitals often changes a share by 10 to 60% of itself, and typically moves a centre by 0.1 eV, or by 0.3 for an early metal's d and 0.7 for a metal's p."}, "notes": ["Our DFT code projects the states on free atoms' orbitals, made orthogonal by Löwdin's method, and our own script averages over energy, so counts and shares are approximate.", "A shell's centre is the mean energy of the middle 80% of its filled states, over all its element's atoms, and its marks are the means around their 10% and 90% points. Its count includes its share of the bonds, so a formally empty shell has one too.", "Energies are from the Fermi level, and states are counted down to −12 eV. A shell may have gaps between its marks, so its centre is a mean and needn't be a level. Weight in a distant band can pull a mark far out, and the centre too.", "Densities of states are of both spins, and are converged to about 5%, except beside narrow peaks and in dips. Those at the Fermi level are averaged over about 0.1 eV, so beside a steep edge they take in its tail.", "The rest of the states lies in shells that aren't named, such as most elements' outer s, or in no orbital, as between the atoms. Most metals' empty p shells aren't projected on, so their neighbours' counts and shares take in part of that weight.", "These states are calculated without spin–orbit coupling, which would split Ir 5d.", "The remaining notes are on the crystal's structure and ground state.", "r²SCAN can give a metal moments that are too large, or that the real one lacks, and can choose the wrong order."], "values": {"filled_shells": {"Ni 3d": {"electrons_per_atom": 8.7, "centre_eV": -2.09, "lower_mark_eV": -4.3, "upper_mark_eV": -0.6}, "Rh 4d": {"electrons_per_atom": 8.2, "centre_eV": -3.19, "lower_mark_eV": -5.8, "upper_mark_eV": -0.7}, "Ir 5d": {"electrons_per_atom": 7.8, "centre_eV": -3.65, "lower_mark_eV": -5.8, "upper_mark_eV": -0.9}}, "states_at_the_fermi_level_per_eV_per_atom": 1.03, "mean_states_per_eV_per_atom_in_ranges_from_the_fermi_level": {"−1.5 to 0 eV": 1.43, "−0.3 to 0 eV": 1.16, "0 to 0.3 eV": 0.99, "0 to 1.5 eV": 0.94}, "shares_at_the_fermi_level_percent": {"Rh 4d": 46, "Ni 3d": 28, "Ir 5d": 20, "the rest": 6}, "states_at_the_fermi_level_per_eV_per_atom_of_its_element": {"Ni 3d": 1.16, "Rh 4d": 0.94, "Ir 5d": 0.81}}, "structure": {"cell": {"a": 3.731, "c": 7.541}, "sites": [["Ni", "2a", 0, 0, 0], ["Rh", "4d", 0, 0.5, 0.25], ["Ir", "2b", 0, 0, 0.5]], "relaxed_in": "r²SCAN", "starting_structure": "a calculated one from the Alexandria database"}, "ground_state": {"method": "r²SCAN", "program": "our DFT code", "energy_above_hull_meV_per_atom": 14, "magnetic_order": "antiferromagnetic"}, "notes_on_the_results": {"notes": ["Within 1.5 eV of the Fermi level the density of states, per eV and atom and averaged over about 0.1 eV, is highest (1.69) at −1.30 eV. Within 1.5 eV of the Fermi level it is lowest (0.29) at the upper end of that range."]}, "run_times": {"this_property": ["Our DFT code, r²SCAN single point with density of states (8 atoms, 11×11×11 k-mesh, 20×20×20 k-mesh for the density of states, spin-polarised): 2.6 min on 16 vCPUs (AMD EPYC)."]}}